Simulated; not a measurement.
{"formula": "ScAl3C3", "space_group": "P6_3/mmc", "property": "surface energy and band edges", "of": {"face": "(0 0 0 1)", "terminations": ["Al, with C at 0.71 Å beneath it as cut", "AlC, with Al at 2.02 Å beneath it as cut"]}, "method": {"name": "r²SCAN on a slab", "program": "dft"}, "notes": ["The cut breaks 10.3 Al–C (2.01 Å) bonds per nm², besides 10.3 Al–C (2.73 Å) contacts, for the two new faces together.", "The slab's two sides differ, so its energy and stress are their means, and any pair of numbers is in the order of the terminations.", "The slab is bare and stoichiometric. A learned potential (PET-OMat) chose its cut.", "The remaining notes are on the crystal's structure and ground state.", "In an intermetallic compound, boride, carbide or silicide of a transition metal, the gap in r²SCAN can be too wide as well as too narrow."], "caution": "Some of these results are doubtful; see the notes after them.", "structure": {"cell": {"a": 3.346, "c": 16.722}, "sites": [["Sc", "2a", 0, 0, 0], ["Al", "2c", "1/3", "2/3", 0.25], ["Al", "4f", "1/3", "2/3", 0.6295], ["C", "2d", "1/3", "2/3", 0.75], ["C", "4f", "1/3", "2/3", 0.0869]], "relaxed_in": "r²SCAN", "starting_structure": "a measured one from the Crystallography Open Database", "slab": {"atoms": 28, "thickness_A": 33.4, "surface_cell": {"a": 3.35, "b": 3.35, "gamma": 120.0}}}, "values": {"mean_surface_energy_J_per_m2": null, "ionisation_energy_eV": null, "electron_affinity_eV": null}, "ground_state": {"method": "r²SCAN", "program": "dft", "energy_above_hull_meV_per_atom": 0, "magnetic_order": "none"}, "notes_on_the_results": {"notes": ["As cut, the slab seems to have an electric field inside, from a polar cut or from charge that passes between its sides, and it wasn't relaxed. Another termination of this face needn't have one. Such a field tilts a slab's levels, and makes its energy depend on its thickness. So its figures are unreliable, and none is given as a value."], "on_the_method": {"known_error": "None applies, since it gives no value."}}, "run_times": {"this_property": ["The learned potential PET-OMat, first guess at the structure, which DFT may not use (14 atoms): 16 s on 4 vCPUs (AMD EPYC).", "The learned potential PET-OMat, screening and relaxations of candidate slabs, 5 runs: from 2.2 min (at most 200 atoms, 1 face) to 6.9 min (at most 128 atoms, 13 faces) on 16 vCPUs (AMD EPYC), summing to 18 min.", "r²SCAN single point, 7 runs: from 9 s (14 atoms, 243 k-points) to 25 s (14 atoms, 234 k-points) on 4 vCPUs (AMD EPYC), summing to 2.4 min.", "r²SCAN single point, 13 runs: from 7 s (14 atoms, 1,156 k-points) to 3.5 min (84 atoms, 68 k-points, cell with vacuum) on 16 vCPUs (AMD EPYC), summing to 9.4 min.", "r²SCAN relaxation in a fixed cell, 7 runs (cell with vacuum): from 13 s (28 atoms, 77 k-points, 2 steps) to 44 s (56 atoms, 77 k-points, 5 steps) on 16 vCPUs (AMD EPYC), summing to 3.5 min.", "r²SCAN single point with band energies, 3 runs (cell with vacuum): from 52 s (84 atoms, 18 k-points, bands at 23 k-points) to 84 s (56 atoms, 170 k-points, bands at 37 k-points) on 16 vCPUs (AMD EPYC), summing to 3.4 min.", "r²SCAN single point with band energies, 2 runs (14 atoms, bands at 1 k-point): 6 s (128 k-points) and 6 s (162 k-points) on 4 vCPUs (AMD EPYC).", "HSE06 single point (14 atoms, 128 k-points): 13 s on 16 vCPUs (AMD EPYC).", "HSE06 single point, 3 runs (cell with vacuum): from 3.7 min (28 atoms, 24 k-points) to 9.1 min (56 atoms, 5 k-points) on 16 vCPUs (AMD EPYC), summing to 21 min.", "Together these used 15 vCPU-hours.", "These runs were for 5 cuts of its faces together."]}}